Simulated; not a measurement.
{"formula": "Rb2PuF6", "space_group": "P-3m1", "property": "effective masses", "method": {"name": "r²SCAN without spin–orbit coupling or phonons, as the bare bands' conductivity masses, averaged over each edge's carriers at 300 K", "program": "The DFT code and BoltzTraP2 26.3.1"}, "notes": ["A carrier's mass is the harmonic mean over directions.", "The distance to the next band is the least at one k-point, among the states within 0.1 eV of the edge.", "The masses are averaged over magnetic domains.", "A density-of-states mass is that of one band with both spins which would hold as many carriers.", "The moments are held in their order, which a real crystal may have lost at 300 K. Another order, even of nearly the same energy, can halve or double a heavy mass.", "Values are capped at 50 mₑ. A heavier mass is only rough, and the interpolation's noise can make it far too light.", "In reality an actinide's 5f bands are much changed by spin–orbit coupling and by correlation, which are left out, so the figures for any edge that is made of them are only a rough guide.", "The remaining notes are on the crystal's structure and ground state.", "A partly filled 5f shell has several states in r²SCAN, and a calculation can end in one that is up to 0.1 eV per atom above the lowest, with another gap and another ranking of the magnetic orders.", "r²SCAN puts the filled 5f levels of plutonium too high and the empty ones too low, so the real gap may be much wider than r²SCAN's, as it was by 1.5 to 2 eV in our tests of three dioxides.", "r²SCAN can choose the wrong magnetic order, or give one to a crystal that really has none."], "caution": "Some of these results are doubtful; see the notes after them.", "values": {"electron_mass_mₑ": "over 50", "electron_masses_by_direction_mₑ": {"in the ab plane": "over 50", "along c": "over 50"}, "electron_density_of_states_mass_mₑ": 23, "effective_density_of_conduction_states_at_300_K_per_cm3": 2.7e+21, "conduction_bottom_at": "L", "distance_to_the_next_conduction_band_of_its_spin_eV": 0.18, "distance_to_the_conduction_bottom_of_the_other_spin_eV": 0.95, "hole_mass_mₑ": "over 50", "hole_masses_by_direction_mₑ": {"in the ab plane": "over 50", "along c": "over 50"}, "hole_density_of_states_mass_mₑ": 26, "effective_density_of_valence_states_at_300_K_per_cm3": 3.2e+21, "valence_top_at": "Γ", "distance_to_the_next_valence_band_of_its_spin_eV": 0.0, "distance_to_the_valence_top_of_the_other_spin_eV": 2.66}, "structure": {"cell": {"a": 6.39, "c": 4.667}, "sites": [["Rb", "2d", "1/3", "2/3", 0.2916], ["Pu", "1a", 0, 0, 0], ["F", "6i", 0.1669, 0.8331, 0.7618]], "relaxed_in": "r²SCAN", "starting_structure": "a calculated one from the Open Quantum Materials Database"}, "ground_state": {"method": "r²SCAN", "program": "dft", "energy_above_hull_meV_per_atom": 43, "magnetic_order": "ferromagnetic", "kind_of_order_is_decided_in_this_method": false}, "notes_on_the_results": {"notes": ["Electrons, whose edge lies at L: 250 mₑ in the ab plane and 59 along c, with a harmonic mean of 120. Their density-of-states mass, that of one band with both spins which would hold as many carriers as all their valleys do, is 22.6 mₑ. At the edge's own wavevector, the next band of its spin lies 0.25 eV higher. Among the states within 0.1 eV of the edge, that vertical distance falls to about 0.18 eV. The other spin's edge lies about 0.95 eV higher.", "Holes, whose edge lies at Γ: 92 mₑ in the ab plane and 230 along c, with a harmonic mean of 120. Their density-of-states mass, that of one band with both spins which would hold as many carriers as all their valleys do, is 25.5 mₑ. At the edge's own wavevector, the next band of its spin lies 0.05 eV lower. Among the states within 0.1 eV of the edge, that vertical distance falls to zero. The other spin's edge lies about 2.66 eV lower.", "HSE06 puts the conduction bottom at M, so the electrons' masses may differ from these.", "HSE06 puts the valence top at M, so the holes' masses may differ from these.", "The gap of these bands, 1.58 eV, is well under HSE06's, 3.96, so their edges may be other states than the real ones, or have other shapes.", "The remaining notes are on the crystal's structure and ground state.", "The crystal lies 43 meV per atom above another structure of this formula, one built by analogy with a form of Rb₂UF₆, in space group Cmcm.", "The ground state's moments on plutonium are the spins alone, without the orbital moments that spin–orbit coupling brings. The real moments on plutonium, and their order, may be quite different, or they may vanish.", "The magnetic order is undecided, since the lowest states are too close to rank with confidence.", "A distortion to a lower symmetry strains the crystal by up to 0.7% and shifts atoms by up to 0.04 Å, which is averaged out in the structure that is given."], "on_the_method": {"known_error": "We have no test on magnets or on bands as narrow as its electrons' and holes', whose masses depend strongly on the functional, and whose real carriers often hop as small polarons."}}, "run_times": {"this_property": ["r²SCAN single point with band energies, 4 runs (9 atoms, 240 k-points, spin-polarised): from 23 s (bands at 98 k-points) to 33 s (bands at 320 k-points) on 16 vCPUs (AMD EPYC), summing to 1.9 min.", "BoltzTraP2, band interpolation and Boltzmann transport (9 atoms, 5 bands, 153 irreducible k-points): 5 s on 4 vCPUs (AMD EPYC).", "Together these used 30 vCPU-minutes."]}}